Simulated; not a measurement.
{"formula": "Rb6I2BrCl2", "space_group": "C2/m", "property": "electric field gradients and quadrupole couplings", "method": {"name": "r²SCAN+rVV10", "program": "dft", "known_error": "In our tests on 74 crystals, none a known magnet or with a U, 83 quadrupole couplings lay typically 10% from the measured ones, but small ones can be far off, and in four salts with nearly degenerate d orbitals Fe's Mössbauer splittings were mostly 1.6 to 3 times too large."}, "notes": ["The gradients are for atoms at rest. Vzz is the tensor's principal value of largest size. A coupling is the size of eQVzz/h, for the isotope's tabulated quadrupole moment Q (Stone, IAEA, INDC(NDS)-0833, 2021). A site's number counts its element's sites in the structure's order.", "Spin–orbit coupling is left out, which can move the gradients at and beside I. In our tests it moved some heavy elements' by next to nothing, and Bi's in Bi₂Se₃ by over half.", "The gradients are those of the magnetic state, whose order, uneven filling of the orbitals or slight distortion can give a site a gradient or an asymmetry that the structure's symmetry forbids. Where it makes a site's atoms differ, the largest is given. An NQR line leaves out the hyperfine field of that order, which would split it.", "The remaining notes are on the crystal's structure and ground state.", "Without a U, r²SCAN+rVV10 can turn an insulating oxide or halide with moments into a metal.", "r²SCAN+rVV10 can give a metal moments that are too large, or that the real one lacks, and can choose the wrong order."], "caution": "Some of these results are doubtful; see the notes after them.", "values": {"sites": {"Rb1": {"Vzz_1e21_V_per_m2": 1.67, "asymmetry": 0.22, "isotope": "87Rb", "quadrupole_coupling_size_MHz": 5.38, "highest_NQR_line_MHz": 2.71}, "Rb2": {"Vzz_1e21_V_per_m2": 1.98, "asymmetry": 0.22, "isotope": "87Rb", "quadrupole_coupling_size_MHz": 6.38, "highest_NQR_line_MHz": 3.22}, "I": {"Vzz_1e21_V_per_m2": 2.4, "asymmetry": 0.44, "isotope": "127I", "quadrupole_coupling_size_MHz": 40.0, "highest_NQR_line_MHz": 11.6}, "Br": {"Vzz_1e21_V_per_m2": -2.04, "asymmetry": 0.78, "isotope": "79Br", "quadrupole_coupling_size_MHz": 15.2, "highest_NQR_line_MHz": 8.34}, "Cl": {"Vzz_1e21_V_per_m2": -0.59, "asymmetry": 0.53, "Vzz_axis": "at 46° to its shortest bond (to Rb)", "isotope": "35Cl", "quadrupole_coupling_size_MHz": 1.17, "highest_NQR_line_MHz": 0.611}}}, "structure": {"cell": {"a": 8.479, "b": 14.717, "c": 8.489, "beta": 108.88}, "sites": [["Rb", "4i", 0.277, 0, 0.269], ["Rb", "8j", 0.2489, 0.1675, 0.7265], ["I", "4g", 0, 0.1636, 0], ["Br", "2c", 0, 0, 0.5], ["Cl", "4h", 0, 0.331, 0.5]], "relaxed_in": "r²SCAN+rVV10", "starting_structure": "a calculated one from the Alexandria database"}, "ground_state": {"method": "r²SCAN+rVV10", "program": "dft", "energy_above_hull_meV_per_atom": 45, "magnetic_order": "ferromagnetic"}, "notes_on_the_results": {"notes": ["By Löwdin's projections, Cl's p orbital along the axis of Vzz holds 1.94 electrons, and the two across it 1.94 each on average. These counts move charge from anions to cations, so they compare only between sites with like neighbours, and to about 0.03 electron. In our tests an imbalance of under 0.2 electron followed the gradient poorly.", "At Rb1, Rb2, I and Br, a coarser mesh of k-points may change the gradient by up to a quarter, or by 0.04 × 10²¹ V/m² where it is small."]}, "run_times": {"this_property": ["r²SCAN+rVV10 single point with electric field gradients, 2 runs (11 atoms, spin-polarised): 84 s (192 k-points) and 3.1 min (448 k-points) on 16 vCPUs (Intel Xeon).", "r²SCAN+rVV10 single point (11 atoms, 192 k-points, spin-polarised): 2.1 min on 16 vCPUs (Intel Xeon).", "Together these used 1.8 vCPU-hours."]}}